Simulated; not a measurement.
{"formula": "Sm2Ti2O5S2", "space_group": "I4/mmm", "property": "relaxed structure and ground state", "method": {"name": "optB88-vdW", "program": "VASP 6.6.1", "in_general": "The crystal is relaxed with density functional theory in VASP, a plane-wave PAW code, using optB88-vdW, a nonlocal van der Waals functional, with spin. DFT starts from a learned potential's guess (PET-MAD or PET-OMat) where that lies near the starting structure, and from the starting structure too where the guess goes far. A few collinear magnetic orders are tried wherever a moment survives, and the relaxation keeps the starting symmetry unless such an order lowers it. All this is at 0 K, for perfectly ordered crystals, without zero-point energy, spin–orbit coupling or a Hubbard U. VASP gives the energies, forces and stresses, and our own optimiser moves the atoms and the cell, with the stress corrected for the finite cutoff.", "caveats": ["Sm's empty 4f level may really lie below the conduction band, and narrow the gap.", "Holding 4f in the core can leave false steps in formation energy against La and Lu, which keep it in the valence. We haven't measured them in optB88-vdW. A frozen 4f shell overstates the lanthanides' contraction. In our r²SCAN tests against measured cells, insulators' volumes were typically 2% too large with Pr or Nd and 1 to 2% too small with Dy to Tm, against 0.5% too large with Y, La or Lu.", "Our PAW files hold the 4f electrons of Sm in the core, as those of a trivalent ion, so its 4f moments and levels are left out unless a method treats that shell by name."]}, "notes": ["Sm is calculated as trivalent, with its 4f electrons held in the core, so their moment and levels are left out."], "structure": {"cell": {"a": 3.826, "c": 23.203}, "sites": [["Sm", "4e", 0, 0, 0.3339], ["Ti", "4e", 0, 0, 0.0778], ["O", "2a", 0, 0, 0], ["O", "8g", 0, 0.5, 0.0976], ["S", "4e", 0, 0, 0.2044]], "relaxed_in": "optB88-vdW", "starting_structure": "a measured one from the Crystallography Open Database", "before_relaxation": {"space_group": "I4/mmm", "cell": {"a": 3.819, "c": 22.964}, "sites": [["Sm", "4e", 0, 0, 0.3338], ["Ti", "4e", 0, 0, 0.0781], ["O", "2a", 0, 0, 0], ["O", "8g", 0, 0.5, 0.0975], ["S", "4e", 0, 0, 0.2037]]}}, "values": {"volume_Å3_per_atom": 15.44, "density_g_per_cm3": 5.28, "formation_energy_eV_per_atom": -3.139, "band_gap_eV": 0.79, "least_direct_gap_eV": 0.79, "magnetic_order_without_4f_moments": "none"}, "measured": ["Measured at an unlisted temperature: a = 3.819 Å and c = 22.964 Å (C. R. Acad. Sci. Paris, T. 1, Serie II 2, 93, 1999; COD 1009075). The relaxed volume is 1.4% larger. In the measured cell, the relaxed fractional coordinates put every atom within 0.02 Å of its measured place."], "notes_on_the_results": {"notes": ["Relaxed Sm₂Ti₂O₅S₂: space group I4/mmm, 11 atoms in the primitive cell, 15.44 Å³ per atom, 5.28 g/cm³", "Neighbours: Sm has 4 O at 2.49 Å and 5 S (4 at 2.85 and 1 at 3.00 Å). Ti has 5 O (1 at 1.80 and 4 at 1.97 Å) and 1 S at 2.94 Å [TiO₅S octahedron, uneven bonds, angles 76 to 104°]. O1 has 2 Ti at 1.80 Å (180° apart). O2 has 2 Ti at 1.97 Å (153° apart) and 2 Sm at 2.49 Å. S has 5 Sm (4 at 2.85 and 1 at 3.00 Å) and 1 Ti at 2.94 Å. The shortest Sm–Ti distance is 3.39 Å, Ti–Ti 3.61 Å and Sm–Sm 3.83 Å.", "Formation energy: −3.139 eV per atom, from rhombohedral Sm (space group R-3m), hcp Ti (space group P6_3/mmc), O₂ molecules and orthorhombic S₈ (space group Fddd).", "Holding 4f in the core can leave false steps in formation energy against La and Lu, which keep it in the valence. We haven't measured them in optB88-vdW. A frozen 4f shell overstates the lanthanides' contraction. In our r²SCAN tests against measured cells, insulators' volumes were typically 2% too large with Pr or Nd and 1 to 2% too small with Dy to Tm, against 0.5% too large with Y, La or Lu. Sm's empty 4f level may really lie below the conduction band, and narrow the gap.", "Magnetism: no moments survive from a start with parallel spins. Sm's 4f moment is left out, since its 4f electrons are held in the core.", "Band gap (optB88-vdW): 0.79 eV, direct, at Γ."]}, "run_times": {"this_calculation": ["VASP, optB88-vdW single point, 3 runs (11 atoms): from 49 s (25 k-points, spin-polarised, light settings) to 3.0 min (200 k-points) on 16 vCPUs, summing to 5.2 min.", "The learned potential PET-OMat, finite-difference Hessian to precondition DFT's relaxation (11 atoms): 14 s on 4 vCPUs (AMD EPYC).", "VASP, optB88-vdW relaxation (11 atoms, 72 k-points, 3 steps): 2.0 min on 16 vCPUs (Intel Xeon).", "VASP, optB88-vdW single point with band energies (11 atoms, 128 k-points, bands at 102 k-points): 2.4 min on 16 vCPUs (AMD EPYC).", "Together these used 2.6 vCPU-hours."]}}